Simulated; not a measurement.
{"formula": "Ac3AuO6", "space_group": "P2/m", "property": "electric field gradients and quadrupole couplings", "method": {"name": "r²SCAN", "program": "dft", "known_error": "These runs use's own PAW data, which differ from the ground state's."}, "notes": ["The gradients are for atoms at rest. Vzz is the tensor's principal value of largest size. A coupling is the size of eQVzz/h, for the isotope's tabulated quadrupole moment Q (Stone, IAEA, INDC(NDS)-0833, 2021). A site's number counts its element's sites in the structure's order.", "Spin–orbit coupling is left out, which can move the gradients at and beside Au. In our tests it moved some heavy elements' by next to nothing, and Bi's in Bi₂Se₃ by over half.", "We haven't compared a gradient at Ac1 and Ac2 with measurement, so the known error doesn't cover it.", "The remaining notes are on the crystal's structure and ground state.", "In our tests on compounds of Rh, Ir, Pd, Pt or Au with oxygen or a halogen, the gap in r²SCAN was typically 30 to 50% narrower than HSE06's, which may itself be too wide."], "structure": {"cell": {"a": 4.155, "b": 5.884, "c": 7.173, "beta": 104.05}, "sites": [["Au", "1a", 0, 0, 0], ["Ac", "1c", 0, 0, 0.5], ["Ac", "2n", 0.3874, 0.5, 0.2218], ["O", "2l", 0.5, 0.2546, 0.5], ["O", "4o", 0.1337, 0.2459, 0.8375]], "relaxed_in": "r²SCAN", "starting_structure": "a guess, made by putting other elements into another crystal's structure, and relaxing or resizing it with learned potentials"}, "values": {"sites": {"Au": {"Vzz_1e21_V_per_m2": 17.8, "asymmetry": 0.15, "Vzz_axis": "at 87° to its shortest bond (to O)", "isotope": "197Au", "quadrupole_coupling_size_MHz": 235, "highest_NQR_line_MHz": 118}, "Ac1": {"Vzz_1e21_V_per_m2": -32.5, "asymmetry": 0.35}, "Ac2": {"Vzz_1e21_V_per_m2": 21.9, "asymmetry": 0.54}, "O1": {"Vzz_1e21_V_per_m2": 1.37, "asymmetry": 0.09, "isotope": "17O", "quadrupole_coupling_size_MHz": 0.846, "highest_NQR_line_MHz": 0.253}, "O2": {"Vzz_1e21_V_per_m2": 13.1, "asymmetry": 0.19, "isotope": "17O", "quadrupole_coupling_size_MHz": 8.12, "highest_NQR_line_MHz": 2.42}}}, "ground_state": {"method": "r²SCAN", "program": "dft", "energy_above_hull_meV_per_atom": 0, "magnetic_order": "none"}, "notes_on_the_results": {"notes": ["By Löwdin's projections in the DFT code, Au's d orbitals hold 9.01 electrons, and dxy + dx²−y² − (dxz + dyz)/2 − dz² is −0.63, with z along the axis of Vzz. These counts move charge from anions to cations, so they compare only between sites with like neighbours, and to about 0.03 electron. A positive imbalance makes Vzz more positive, but uneven p orbitals, which aren't counted, often outweigh it.", "The gradient at Au is less sure than the known error says. Those of linear gold(I) were 11 to 38% too small, and those of square-planar gold(III) up to 1.9 mm/s off, most of all where the measured one is near zero.", "The remaining notes are on the crystal's structure and ground state.", "The crystal's relaxation began in space group P-1 with 10 atoms in the primitive cell, and ended within 0.03 Å of the higher symmetry of space group P2/m."]}, "run_times": {"this_property": ["r²SCAN single point with electric field gradients (10 atoms, 216 k-points): 43 s on 4 vCPUs (Intel Xeon).", "r²SCAN single point (10 atoms, 216 k-points): 27 s on 16 vCPUs (Intel Xeon).", "Together these used 10 vCPU-minutes."]}}